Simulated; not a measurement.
{"material": "amorphous SiO₂/largely crystalline HfO₂ with an oxide layer of 75% Ga and 25% Sm", "family": "dipole layers between amorphous silica and largely crystalline hafnia", "design": {"dopant": "Ga", "codopant": "Sm", "share": 25}, "added_cations_1e14_per_cm2": {"Ga": 5.44, "Sm": 1.81}, "method": "Learned potentials made this structure. NEP89 quenched the two films, and PET-MAD relaxed them, and then, with every mass set to 25 u, melted the middle of the stack at 5000 K, held it at 3200 K for 4.5 ps, cooled it to 1400 K in 9 ps and then to 100 K, and relaxed it. r²SCAN in our DFT code at 500 eV (PAW, Γ point, dipole correction) then relaxed it for up to 12 steps, towards 0.12 eV/Å. Atoms tagged 0 stayed where the potentials put them, and those tagged 2 moved as one body. The undoped stacks' and crystalline oxides' values were calculated beforehand in our DFT code, with the same PAW files. A threshold shift is the vacuum step of a blank, which is the same stack with a layer of HfO₂, less this stack's. The learned potential is poor for open 4f shells, so it melted Y in place of Sm, and only the DFT relaxation tells the two apart. There Sm is trivalent, with its 4f electrons held in the core, so their levels are left out of the gap.", "check_against_measurements": "This method missed its check: for six elements, differences between mean shifts were 0.32 V off, where 0.25 was allowed and predicting no change gives 0.44. That supports a large change's direction, and not its size. The other quantities are unchecked. No measured shift was compared for Ga. No measured shift was compared for Sm.", "limits": "There is no silicon channel, gate metal or fixed charge, and the layer was put at the interface by hand. The potentials have no explicit long-range electrostatics. PET-MAD's energies favour large dipoles more than r²SCAN's do, so it probably exaggerates differences between layers. The slab's free faces can set its gap. The melt's height is fixed by an assumed volume for each oxide, which the added thickness mostly repeats.", "note": "This is one small glass. Its step scatters from glass to glass by 0.6 to 1.2 V, depending on the layer, so only the mean of many is a prediction. A state's shares are as our DFT code divides it among the atoms, and another division would give other shares.", "caution": "Some of these results are doubtful; see the notes after them.", "zero_of_the_shifts": "The blank only adds HfO₂ to HfO₂, which should shift nothing, yet its vacuum step lies 0.26 ± 0.05 V from that of the stack with no layer, for an unknown cause. So the zero of these shifts is unsure by about that much, and those from the blank were mostly more negative than the measured ones. This layer's mean shift is negative from the blank and positive from the stack with no layer, so the calculation doesn't show which way it moves a threshold.", "threshold_shift_of_all_cells_V": {"mean": -0.118, "standard_error": 0.086, "cells": 127, "mean_from_the_stack_with_no_layer": 0.145}, "r2SCAN": {"vacuum_step_hafnia_less_silica_eV": -3.284, "slab_gap_eV": 1.392, "highest_filled_state_shares": {"Si": 0.06, "O": 0.94, "Hf": 0.0, "Ga": 0.0, "Sm": 0.0}, "lowest_empty_state_shares": {"Si": 0.02, "O": 0.52, "Hf": 0.16, "Ga": 0.28, "Sm": 0.02}, "threshold_shift_V": 2.017, "largest_force_left_eV_per_angstrom": 0.312, "dopants": {"Ga": {"effective_coordination_number": 4.01, "oxygen_bond_angstrom": 1.875, "share_of_its_oxygens_on_Si": 0.37, "share_of_its_oxygens_on_Hf": 0.58}, "Sm": {"effective_coordination_number": 5.82, "oxygen_bond_angstrom": 2.344, "share_of_its_oxygens_on_Si": 0.38, "share_of_its_oxygens_on_Hf": 0.69}}, "Si_O_Si_bridges": 42, "oxygens_on_one_Si": 11, "O_O_bonds": 0}, "structure_from_the_learned_potentials": {"cell_angstrom": [10.5, 10.5, 29.0], "elements": "Si O Si O O O O O O Si O O Si O O O Si O O O Si O O O Si O O O O O Si O Si Si Si Si Si Si O O O O O Si Si O O O Si O O Si O Si Si O O Si O Si O O O O Si O O O O O Si O O O O Hf O O O O Hf O O Hf O Hf Hf O O O O O Hf O Hf O Hf O Hf Hf Hf O Hf O Hf O Hf O Hf O O Hf O O Hf O Hf O O O O O O Hf Hf Hf Hf O O O O Hf O O O O O O O O O Hf O O Ga O O Sm Sm Ga O Ga O O O Ga O Ga O O O O Ga O", "tags": "11010110011110111000000011111010111100011100100100101001100110111001000112222112122212121111211211121212221122211211221112111221122222221111221211111111111111111111", "positions_angstrom": [[0.582, 5.366, 12.718], [10.404, 5.226, 14.19], [9.562, 9.841, 6.668], [9.099, 7.387, 10.271], [8.583, 8.67, 6.06], [1.671, 4.227, 12.504], [1.684, 1.607, 12.275], [3.155, 3.699, 8.224], [9.185, 4.072, 5.964], [4.581, 4.221, 10.935], [2.073, 0.379, 10.019], [10.116, 8.802, 12.226], [8.285, 6.735, 8.78], [2.905, 9.26, 7.956], [2.756, 8.476, 10.846], [5.759, 3.58, 10.039], [2.109, 9.333, 9.549], [1.441, 1.63, 7.659], [7.373, 2.01, 6.143], [2.531, 6.176, 7.674], [7.741, 3.559, 6.595], [5.068, 5.57, 7.953], [2.299, 7.861, 5.733], [6.284, 1.317, 8.415], [1.094, 1.431, 10.778], [1.204, 2.812, 9.928], [8.476, 9.835, 10.443], [4.88, 4.862, 12.423], [6.618, 0.68, 15.111], [8.574, 0.166, 7.685], [4.376, 5.851, 13.618], [7.752, 3.458, 8.25], [2.588, 7.92, 12.387], [6.838, 2.608, 9.296], [8.477, 0.77, 11.216], [7.555, 10.301, 14.088], [7.122, 0.737, 7.158], [2.515, 6.272, 6.056], [0.587, 4.054, 7.679], [2.24, 9.022, 13.581], [7.858, 4.419, 19.563], [3.748, 5.384, 10.118], [2.121, 0.061, 5.755], [1.067, 1.28, 6.09], [8.526, 6.078, 11.221], [4.037, 5.784, 5.579], [10.129, 0.573, 5.756], [0.524, 8.928, 9.679], [3.575, 5.255, 8.508], [0.416, 9.106, 7.18], [10.065, 1.101, 11.093], [7.108, 8.424, 6.759], [9.89, 5.29, 11.613], [5.492, 5.781, 6.393], [1.964, 9.177, 6.63], [7.657, 5.657, 9.918], [3.226, 5.495, 14.689], [1.657, 3.068, 8.396], [7.347, 8.009, 8.319], [2.607, 2.905, 12.48], [9.202, 6.194, 7.682], [6.373, 9.893, 6.6], [3.995, 7.237, 12.865], [3.607, 2.977, 11.219], [9.754, 8.857, 10.685], [0.985, 2.749, 5.381], [1.237, 5.369, 5.508], [7.711, 1.976, 10.494], [6.233, 7.219, 6.127], [6.572, 4.59, 6.067], [0.334, 4.105, 6.078], [7.66, 6.393, 12.495], [8.985, 9.994, 14.758], [2.537, 8.298, 21.798], [0.774, 3.365, 23.613], [4.286, 7.184, 22.085], [6.031, 5.778, 21.599], [0.719, 6.923, 19.804], [5.732, 5.991, 14.634], [7.79, 0.558, 23.55], [6.102, 0.367, 19.463], [4.282, 3.369, 23.612], [0.78, 0.556, 23.556], [4.28, 1.934, 22.087], [0.784, 1.643, 19.941], [0.786, 7.182, 22.092], [9.59, 5.478, 19.464], [7.778, 3.368, 23.609], [2.737, 4.568, 17.8], [0.812, 6.278, 16.442], [2.646, 7.322, 18.074], [1.076, 9.669, 19.15], [9.528, 4.517, 23.186], [7.728, 4.266, 15.894], [6.098, 5.544, 19.512], [2.524, 0.521, 21.602], [0.663, 8.025, 17.827], [2.606, 1.841, 18.065], [9.61, 0.265, 19.395], [2.528, 4.516, 23.187], [2.549, 0.451, 19.548], [6.03, 3.049, 21.792], [9.425, 5.487, 15.91], [4.278, 5.808, 23.553], [0.776, 1.931, 22.084], [4.292, 8.617, 23.613], [7.806, 8.219, 18.367], [9.292, 6.77, 17.848], [6.031, 4.518, 23.181], [7.785, 8.617, 23.611], [6.036, 8.301, 21.79], [4.495, 8.136, 18.097], [0.862, 4.37, 19.606], [9.529, 5.777, 21.606], [2.567, 5.744, 19.48], [5.955, 4.312, 17.845], [9.539, 9.77, 23.182], [9.539, 8.299, 21.798], [4.294, 4.447, 19.779], [4.374, 1.701, 19.968], [1.264, 9.013, 16.154], [0.79, 8.614, 23.619], [7.791, 9.633, 19.793], [4.306, 3.079, 18.293], [0.819, 2.939, 18.131], [7.781, 1.933, 22.08], [6.039, 9.766, 23.182], [7.798, 6.937, 19.971], [4.177, 9.738, 19.261], [6.033, 0.525, 21.599], [7.777, 5.81, 23.559], [7.786, 7.184, 22.086], [4.282, 0.558, 23.555], [2.527, 3.045, 21.801], [9.534, 0.524, 21.595], [2.522, 5.773, 21.603], [3.584, 0.605, 15.731], [7.748, 1.625, 19.805], [4.36, 6.956, 19.926], [4.497, 3.341, 16.173], [0.78, 5.806, 23.564], [2.537, 9.767, 23.187], [9.728, 1.647, 17.932], [9.528, 3.052, 21.793], [5.911, 4.526, 15.903], [3.488, 2.737, 13.772], [1.508, 3.222, 16.034], [10.393, 8.579, 14.294], [7.852, 2.94, 17.889], [2.851, 9.423, 15.299], [5.783, 1.543, 17.78], [2.127, 5.041, 16.045], [6.255, 9.523, 17.762], [4.355, 8.805, 16.179], [8.6, 7.141, 15.185], [5.399, 0.11, 16.292], [1.38, 6.807, 12.599], [7.16, 7.22, 14.011], [6.705, 8.927, 13.804], [9.75, 4.24, 17.642], [9.468, 9.288, 17.93], [6.134, 6.931, 17.966], [3.081, 2.35, 15.436], [7.835, 0.631, 12.694]]}, "structure_after_r2SCAN": {"cell_angstrom": [10.5, 10.5, 29.0], "elements": "Si O Si O O O O O O Si O O Si O O O Si O O O Si O O O Si O O O O O Si O Si Si Si Si Si Si O O O O O Si Si O O O Si O O Si O Si Si O O Si O Si O O O O Si O O O O O Si O O O O Hf O O O O Hf O O Hf O Hf Hf O O O O O Hf O Hf O Hf O Hf Hf Hf O Hf O Hf O Hf O Hf O O Hf O O Hf O Hf O O O O O O Hf Hf Hf Hf O O O O Hf O O O O O O O O O Hf O O Ga O O Sm Sm Ga O Ga O O O Ga O Ga O O O O Ga O", "tags": "11010110011110111000000011111010111100011100100100101001100110111001000112222112122212121111211211121212221122211211221112111221122222221111221211111111111111111111", "positions_angstrom": [[0.944, 5.624, 12.548], [10.744, 6.093, 13.96], [9.562, 9.841, 6.668], [9.335, 7.432, 10.094], [8.583, 8.67, 6.06], [1.745, 4.257, 12.797], [1.758, 1.696, 12.277], [3.155, 3.699, 8.224], [9.185, 4.072, 5.964], [4.702, 4.262, 10.864], [2.346, 0.467, 10.034], [10.366, 8.688, 12.134], [8.273, 6.726, 8.776], [2.905, 9.26, 7.956], [3.234, 8.585, 10.639], [5.814, 3.513, 10.004], [2.353, 9.43, 9.517], [1.441, 1.63, 7.659], [7.373, 2.01, 6.143], [2.531, 6.176, 7.674], [7.741, 3.559, 6.595], [5.068, 5.57, 7.953], [2.299, 7.861, 5.733], [6.284, 1.317, 8.415], [1.294, 1.472, 10.743], [1.271, 2.875, 9.944], [8.643, 9.798, 10.444], [5.287, 4.849, 12.278], [7.621, 1.027, 15.244], [8.574, 0.166, 7.685], [4.959, 5.939, 13.417], [7.752, 3.458, 8.25], [3.204, 7.951, 12.124], [6.898, 2.568, 9.278], [8.709, 0.777, 11.108], [8.342, 10.543, 14.131], [7.122, 0.737, 7.158], [2.515, 6.272, 6.056], [0.587, 4.054, 7.679], [2.863, 9.022, 13.35], [8.683, 4.321, 19.19], [3.838, 5.444, 10.109], [2.121, 0.061, 5.755], [1.067, 1.28, 6.09], [8.818, 6.263, 11.219], [4.037, 5.784, 5.579], [10.129, 0.573, 5.756], [0.8, 8.997, 9.698], [3.575, 5.255, 8.508], [0.416, 9.106, 7.18], [10.286, 1.013, 10.885], [7.108, 8.424, 6.759], [10.209, 5.447, 11.511], [5.492, 5.781, 6.393], [1.964, 9.177, 6.63], [7.755, 5.769, 10.095], [3.78, 5.623, 14.443], [1.657, 3.068, 8.396], [7.347, 8.009, 8.319], [2.712, 2.973, 12.495], [9.04, 6.076, 7.64], [6.373, 9.893, 6.6], [4.634, 7.32, 12.62], [3.583, 3.156, 11.161], [9.98, 8.874, 10.605], [0.985, 2.749, 5.381], [1.237, 5.369, 5.508], [7.828, 1.927, 10.437], [6.233, 7.219, 6.127], [6.572, 4.59, 6.067], [0.334, 4.105, 6.078], [8.161, 6.796, 12.565], [9.813, 10.171, 14.614], [3.412, 8.238, 21.474], [1.65, 3.304, 23.289], [5.161, 7.124, 21.76], [6.907, 5.717, 21.275], [1.6, 6.849, 19.533], [6.295, 6.062, 14.462], [8.666, 0.497, 23.226], [6.952, 0.294, 19.154], [5.157, 3.308, 23.287], [1.656, 0.495, 23.232], [5.155, 1.873, 21.762], [1.648, 1.592, 19.625], [1.661, 7.121, 21.767], [10.402, 5.353, 19.19], [8.653, 3.307, 23.285], [3.622, 4.533, 17.514], [1.561, 6.22, 16.235], [3.498, 7.244, 17.783], [1.919, 9.607, 18.904], [10.404, 4.457, 22.862], [8.468, 4.364, 15.527], [6.966, 5.469, 19.191], [3.4, 0.461, 21.277], [1.536, 7.96, 17.595], [3.44, 1.775, 17.698], [10.446, 0.17, 19.069], [3.403, 4.456, 22.862], [3.398, 0.412, 19.228], [6.905, 2.988, 21.467], [10.041, 5.641, 15.808], [5.154, 5.748, 23.228], [1.651, 1.87, 21.76], [5.168, 8.556, 23.289], [8.643, 8.126, 17.925], [10.163, 6.689, 17.656], [6.906, 4.458, 22.856], [8.661, 8.557, 23.287], [6.912, 8.241, 21.465], [5.327, 8.072, 17.799], [1.694, 4.302, 19.27], [10.404, 5.717, 21.281], [3.43, 5.684, 19.179], [6.747, 4.265, 17.508], [10.414, 9.709, 22.858], [10.415, 8.238, 21.473], [5.164, 4.379, 19.509], [5.174, 1.65, 19.677], [2.127, 9.004, 15.976], [1.666, 8.554, 23.294], [8.624, 9.543, 19.396], [5.137, 3.031, 18.003], [1.607, 2.866, 17.808], [8.657, 1.873, 21.756], [6.914, 9.706, 22.857], [8.636, 6.874, 19.635], [5.017, 9.681, 18.957], [6.909, 0.464, 21.275], [8.652, 5.749, 23.234], [8.661, 7.124, 21.761], [5.158, 0.497, 23.23], [3.402, 2.985, 21.477], [10.41, 0.464, 21.27], [3.398, 5.712, 21.279], [4.485, 0.53, 15.365], [8.615, 1.536, 19.469], [5.212, 6.901, 19.624], [5.283, 3.296, 15.837], [1.655, 5.746, 23.239], [3.413, 9.706, 22.862], [10.597, 1.515, 17.597], [10.404, 2.991, 21.468], [6.638, 4.544, 15.598], [3.818, 2.681, 13.57], [2.26, 3.195, 15.817], [11.1, 8.533, 14.13], [8.632, 2.727, 17.329], [3.646, 9.371, 15.021], [6.539, 1.493, 17.559], [2.871, 5.0, 15.841], [7.069, 9.474, 17.408], [5.118, 8.703, 15.897], [8.892, 7.322, 15.587], [6.245, 0.005, 15.961], [2.004, 6.834, 12.216], [7.668, 7.467, 14.161], [7.281, 9.246, 14.202], [10.535, 4.161, 17.287], [10.339, 9.199, 17.61], [6.943, 6.86, 17.659], [3.847, 2.264, 15.264], [8.308, 0.747, 12.67]]}, "notes_on_the_results": {"known_limit": "Where our DFT code holds a lanthanide's 4f shell in the core, it uses pslibrary's PAW files with an added f projector. That projector was set by agreement with VASP, so a repeat in VASP isn't wholly independent. "}, "run_times": ["melt and quench of 2 cells with the learned potential PET-MAD, 64 runs (164 atoms): 2,119 to 5,181 s each on 4 vCPUs (AMD EPYC, Intel Xeon).", "r²SCAN relaxation in our DFT code, 128 runs (164 atoms): 123 to 855 s each on 16 vCPUs (AMD EPYC, Intel Xeon).", "HSE06 single point in our DFT code, 4 runs (164 atoms): 440 to 937 s each on 16 vCPUs (AMD EPYC, Intel Xeon)."]}